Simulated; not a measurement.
{"material": "amorphous SiO₂/largely crystalline HfO₂ with an oxide layer of 75% Sr and 25% Pr", "family": "dipole layers between amorphous silica and largely crystalline hafnia", "design": {"dopant": "Sr", "codopant": "Pr", "share": 25}, "added_cations_1e14_per_cm2": {"Pr": 1.81, "Sr": 5.44}, "method": "Learned potentials made this structure. NEP89 quenched the two films, and PET-MAD relaxed them, and then, with every mass set to 25 u, melted the middle of the stack at 5000 K, held it at 3200 K for 4.5 ps, cooled it to 1400 K in 9 ps and then to 100 K, and relaxed it. r²SCAN in our DFT code at 500 eV (PAW, Γ point, dipole correction) then relaxed it for up to 12 steps, towards 0.12 eV/Å. Atoms tagged 0 stayed where the potentials put them, and those tagged 2 moved as one body. The undoped stacks' and crystalline oxides' values were calculated beforehand in our DFT code, with the same PAW files. A threshold shift is the vacuum step of a blank, which is the same stack with a layer of HfO₂, less this stack's. The learned potential is poor for open 4f shells, so it melted La in place of Pr, and only the DFT relaxation tells the two apart. There Pr is trivalent, with its 4f electrons held in the core, so their levels are left out of the gap.", "check_against_measurements": "This method missed its check: for six elements, differences between mean shifts were 0.32 V off, where 0.25 was allowed and predicting no change gives 0.44. That supports a large change's direction, and not its size. The other quantities are unchecked. No measured shift was compared for Pr. Measured with Sr alone, in other stacks: the most negative of five caps of unknown dose (Kirsch et al., Applied Physics Letters, 2008), whose shifts were 0.25 to 0.6 V in size (Sivasubramani et al., VLSI Symposium 2007).", "limits": "There is no silicon channel, gate metal or fixed charge, and the layer was put at the interface by hand. The potentials have no explicit long-range electrostatics. PET-MAD's energies favour large dipoles more than r²SCAN's do, so it probably exaggerates differences between layers. The slab's free faces can set its gap. The melt's height is fixed by an assumed volume for each oxide, which the added thickness mostly repeats.", "note": "This is one small glass. Its step scatters from glass to glass by 0.6 to 1.2 V, depending on the layer, so only the mean of many is a prediction. A state's shares are as our DFT code divides it among the atoms, and another division would give other shares.", "caution": "Some of these results are doubtful; see the notes after them.", "zero_of_the_shifts": "The blank only adds HfO₂ to HfO₂, which should shift nothing, yet its vacuum step lies 0.26 ± 0.05 V from that of the stack with no layer, for an unknown cause. So the zero of these shifts is unsure by about that much, and those from the blank were mostly more negative than the measured ones.", "threshold_shift_of_all_cells_V": {"mean": -0.888, "standard_error": 0.077, "cells": 127, "mean_from_the_stack_with_no_layer": -0.621}, "r2SCAN": {"vacuum_step_hafnia_less_silica_eV": -0.919, "slab_gap_eV": 3.9, "highest_filled_state_shares": {"Si": 0.05, "O": 0.94, "Hf": 0.0, "Sr": 0.01, "Pr": 0.0}, "lowest_empty_state_shares": {"Si": 0.0, "O": 0.4, "Hf": 0.59, "Sr": 0.0, "Pr": 0.01}, "threshold_shift_V": -1.056, "largest_force_left_eV_per_angstrom": 0.072, "dopants": {"Pr": {"effective_coordination_number": 6.74, "oxygen_bond_angstrom": 2.459, "share_of_its_oxygens_on_Si": 0.17, "share_of_its_oxygens_on_Hf": 0.83}, "Sr": {"effective_coordination_number": 5.28, "oxygen_bond_angstrom": 2.531, "share_of_its_oxygens_on_Si": 0.46, "share_of_its_oxygens_on_Hf": 0.58}}, "Si_O_Si_bridges": 44, "oxygens_on_one_Si": 8, "O_O_bonds": 0}, "structure_from_the_learned_potentials": {"cell_angstrom": [10.5, 10.5, 29.0], "elements": "Si Si O O O Si O Si Si O O Si O O Si O O O O O O Si O O Si Si Si Si O O O Si O O O O Si O Si O O O O O Si O O O Si O O Si O Si O O Si O O O Si O Si O O O O O Si O Si O O O O Hf O Hf O Hf O O Hf O Hf Hf O O Hf O O O Hf O Hf O Hf O O O Hf O Hf O Hf Hf O Hf O O O O O O O O O O O O Hf O O O O Hf Hf O O Hf O O O Hf Hf Hf O Hf O O Hf O O O Sr O Sr Sr Pr O Pr Sr O O Sr O O Sr O O O", "tags": "01101100010001111011011010111101100111011111110010010011101000001100010021211111222212222112121221111122111221211121212122121212122221222111221111111111111111111", "positions_angstrom": [[5.265, 9.789, 6.184], [7.506, 5.804, 9.256], [2.078, 7.112, 12.808], [4.364, 3.748, 6.589], [8.67, 5.439, 10.349], [2.186, 5.86, 11.771], [2.082, 4.79, 7.24], [4.171, 7.804, 8.198], [0.012, 1.104, 6.911], [5.164, 0.138, 10.499], [4.382, 6.175, 7.917], [0.307, 8.926, 5.92], [2.952, 1.602, 7.394], [9.609, 0.558, 13.652], [8.939, 9.234, 11.042], [8.909, 3.714, 15.939], [10.41, 5.814, 15.121], [5.263, 8.869, 7.562], [2.043, 4.334, 12.471], [10.259, 10.254, 11.17], [6.665, 4.502, 8.71], [5.274, 5.641, 11.175], [1.813, 2.931, 9.146], [0.81, 10.486, 6.023], [0.261, 0.302, 12.598], [8.231, 9.89, 6.157], [2.483, 8.676, 13.182], [6.575, 0.689, 11.091], [3.678, 5.997, 11.145], [10.293, 3.605, 11.226], [0.596, 0.721, 8.409], [9.542, 4.555, 14.698], [10.358, 3.475, 13.786], [3.448, 6.298, 5.548], [4.139, 8.991, 5.258], [6.41, 0.814, 12.692], [3.793, 9.809, 10.478], [6.96, 2.192, 10.478], [2.056, 1.378, 8.727], [3.395, 9.37, 12.006], [9.269, 8.257, 9.751], [3.637, 3.008, 18.405], [6.262, 6.48, 10.146], [8.21, 4.976, 13.78], [10.194, 4.906, 10.257], [1.233, 1.707, 12.444], [1.498, 8.148, 5.129], [10.365, 4.466, 8.716], [0.765, 3.272, 12.468], [6.758, 9.815, 5.498], [2.825, 8.132, 7.339], [6.088, 3.264, 9.622], [8.307, 6.558, 8.009], [2.994, 7.885, 5.732], [3.911, 8.378, 9.69], [2.74, 0.366, 9.804], [6.586, 5.259, 14.027], [8.932, 0.849, 6.548], [8.561, 8.52, 12.398], [9.318, 9.075, 5.23], [3.603, 5.219, 6.809], [0.397, 2.699, 6.801], [4.455, 2.186, 7.196], [5.073, 0.924, 6.359], [5.247, 4.045, 10.792], [0.926, 5.895, 10.725], [5.297, 2.321, 8.595], [10.45, 8.149, 7.338], [1.056, 3.74, 7.91], [5.872, 5.837, 12.664], [9.045, 8.014, 8.168], [8.076, 9.159, 7.59], [2.098, 5.669, 23.812], [3.832, 0.065, 18.367], [9.093, 5.669, 23.808], [5.677, 7.225, 16.956], [2.868, 6.915, 19.591], [3.796, 5.146, 19.385], [7.493, 8.231, 17.354], [7.371, 8.802, 19.27], [9.086, 2.86, 23.868], [2.092, 0.419, 23.818], [0.344, 1.711, 23.446], [0.348, 0.457, 21.862], [7.403, 1.667, 19.962], [9.1, 9.548, 22.348], [9.098, 0.42, 23.819], [0.344, 3.184, 22.059], [3.845, 6.959, 23.444], [5.572, 4.663, 20.196], [4.249, 5.568, 17.47], [5.595, 8.109, 23.871], [7.407, 5.324, 19.638], [5.591, 0.419, 23.804], [3.875, 9.962, 16.213], [7.353, 0.452, 21.861], [2.096, 4.297, 22.34], [9.073, 4.359, 20.261], [3.762, 8.209, 17.398], [2.1, 4.352, 20.238], [9.007, 1.93, 17.286], [5.576, 9.555, 20.272], [9.091, 4.294, 22.342], [7.331, 5.705, 21.862], [0.292, 0.272, 19.641], [3.724, 1.428, 19.797], [2.692, 3.633, 15.495], [5.588, 4.299, 22.344], [2.098, 2.861, 23.868], [6.985, 5.541, 17.725], [2.095, 8.111, 23.87], [0.292, 5.302, 18.421], [1.7, 1.764, 19.771], [5.944, 3.809, 14.365], [7.35, 8.43, 22.059], [9.541, 1.893, 19.783], [5.59, 5.667, 23.822], [9.256, 9.454, 20.232], [3.833, 0.45, 21.856], [4.426, 1.399, 15.898], [5.596, 9.54, 22.341], [5.588, 2.859, 23.868], [2.003, 9.477, 20.158], [3.846, 8.426, 22.051], [7.575, 2.969, 18.406], [3.84, 1.71, 23.438], [2.421, 2.308, 16.821], [3.842, 3.173, 22.043], [7.477, 0.251, 18.676], [7.344, 6.958, 23.446], [0.348, 8.43, 22.049], [0.35, 5.706, 21.857], [7.338, 3.179, 22.049], [0.384, 3.567, 19.442], [0.348, 6.963, 23.44], [2.097, 9.547, 22.342], [3.85, 5.702, 21.86], [3.918, 8.633, 19.366], [3.034, 8.679, 14.687], [0.522, 2.809, 17.533], [7.341, 1.713, 23.44], [9.1, 8.109, 23.871], [6.406, 6.33, 15.214], [5.664, 7.427, 19.077], [2.122, 6.234, 16.238], [5.517, 2.032, 20.224], [7.96, 2.278, 13.827], [4.005, 2.506, 13.749], [9.093, 6.42, 17.012], [8.482, 7.019, 19.535], [0.497, 7.248, 19.709], [5.689, 3.493, 16.87], [2.031, 0.489, 16.078], [0.356, 7.826, 17.383], [7.282, 9.492, 14.176], [8.176, 0.979, 15.861], [5.543, 8.96, 15.755], [0.106, 9.731, 15.725], [10.208, 0.302, 17.784], [7.72, 10.214, 10.55], [1.174, 9.629, 13.279]]}, "structure_after_r2SCAN": {"cell_angstrom": [10.5, 10.5, 29.0], "elements": "Si Si O O O Si O Si Si O O Si O O Si O O O O O O Si O O Si Si Si Si O O O Si O O O O Si O Si O O O O O Si O O O Si O O Si O Si O O Si O O O Si O Si O O O O O Si O Si O O O O Hf O Hf O Hf O O Hf O Hf Hf O O Hf O O O Hf O Hf O Hf O O O Hf O Hf O Hf Hf O Hf O O O O O O O O O O O O Hf O O O O Hf Hf O O Hf O O O Hf Hf Hf O Hf O O Hf O O O Sr O Sr Sr Pr O Pr Sr O O Sr O O Sr O O O", "tags": "01101100010001111011011010111101100111011111110010010011101000001100010021211111222212222112121221111122111221211121212122121212122221222111221111111111111111111", "positions_angstrom": [[5.265, 9.789, 6.184], [7.501, 5.812, 9.231], [2.136, 7.166, 12.699], [4.364, 3.748, 6.589], [8.646, 5.447, 10.337], [2.206, 5.918, 11.662], [2.082, 4.79, 7.24], [4.171, 7.804, 8.198], [0.012, 1.104, 6.911], [5.213, 0.164, 10.424], [4.382, 6.175, 7.917], [0.307, 8.926, 5.92], [2.952, 1.602, 7.394], [9.681, 0.698, 13.471], [9.003, 9.281, 11.004], [8.99, 4.036, 15.785], [10.496, 6.057, 14.851], [5.263, 8.869, 7.562], [2.12, 4.385, 12.321], [10.306, 10.323, 11.018], [6.665, 4.502, 8.71], [5.276, 5.709, 11.08], [1.819, 2.932, 9.141], [0.81, 10.486, 6.023], [0.329, 0.39, 12.432], [8.231, 9.89, 6.157], [2.513, 8.729, 13.093], [6.61, 0.714, 11.045], [3.684, 6.036, 10.997], [10.295, 3.65, 11.212], [0.596, 0.721, 8.409], [9.653, 4.76, 14.494], [10.504, 3.581, 13.739], [3.448, 6.298, 5.548], [4.139, 8.991, 5.258], [6.433, 0.91, 12.632], [3.842, 9.839, 10.451], [7.01, 2.218, 10.431], [2.056, 1.378, 8.727], [3.501, 9.414, 11.985], [9.281, 8.256, 9.741], [3.726, 3.281, 18.143], [6.245, 6.538, 10.032], [8.354, 5.104, 13.491], [10.18, 4.943, 10.242], [1.319, 1.771, 12.295], [1.498, 8.148, 5.129], [10.365, 4.466, 8.716], [0.851, 3.326, 12.391], [6.758, 9.815, 5.498], [2.825, 8.132, 7.339], [6.096, 3.272, 9.611], [8.307, 6.558, 8.009], [2.994, 7.885, 5.732], [3.918, 8.402, 9.675], [2.764, 0.386, 9.802], [6.755, 5.458, 13.835], [8.932, 0.849, 6.548], [8.695, 8.608, 12.392], [9.318, 9.075, 5.23], [3.603, 5.219, 6.809], [0.397, 2.699, 6.801], [4.455, 2.186, 7.196], [5.073, 0.924, 6.359], [5.283, 4.079, 10.793], [0.909, 5.954, 10.666], [5.297, 2.321, 8.595], [10.45, 8.149, 7.338], [1.056, 3.74, 7.91], [5.9, 5.989, 12.533], [9.045, 8.014, 8.168], [8.076, 9.159, 7.59], [2.205, 5.922, 23.52], [3.91, 0.317, 18.13], [9.2, 5.922, 23.516], [5.787, 7.446, 16.694], [2.984, 7.142, 19.3], [3.895, 5.372, 19.094], [7.632, 8.498, 17.018], [7.508, 9.052, 18.947], [9.194, 3.112, 23.576], [2.199, 0.671, 23.526], [0.451, 1.963, 23.154], [0.455, 0.71, 21.57], [7.504, 1.913, 19.712], [9.207, 9.801, 22.056], [9.205, 0.673, 23.527], [0.451, 3.436, 21.767], [3.952, 7.212, 23.152], [5.673, 4.933, 19.9], [4.387, 5.823, 17.184], [5.702, 8.362, 23.579], [7.524, 5.56, 19.354], [5.698, 0.671, 23.512], [3.935, 10.187, 16.022], [7.46, 0.704, 21.569], [2.203, 4.549, 22.048], [9.19, 4.614, 19.988], [3.88, 8.452, 17.186], [2.202, 4.606, 19.955], [9.104, 2.2, 17.06], [5.7, 9.812, 19.988], [9.198, 4.547, 22.05], [7.438, 5.958, 21.57], [0.407, 0.521, 19.351], [3.825, 1.703, 19.536], [2.815, 3.864, 15.203], [5.695, 4.552, 22.052], [2.205, 3.114, 23.576], [7.091, 5.793, 17.458], [2.202, 8.364, 23.578], [0.367, 5.545, 18.139], [1.805, 2.016, 19.527], [6.111, 4.019, 14.211], [7.457, 8.682, 21.767], [9.644, 2.139, 19.488], [5.698, 5.92, 23.53], [9.384, 9.693, 19.933], [3.94, 0.702, 21.564], [4.497, 1.652, 15.728], [5.703, 9.793, 22.049], [5.695, 3.112, 23.576], [2.088, 9.692, 19.869], [3.953, 8.678, 21.759], [7.68, 3.255, 18.193], [3.947, 1.962, 23.146], [2.557, 2.543, 16.522], [3.949, 3.426, 21.751], [7.593, 0.521, 18.398], [7.452, 7.211, 23.154], [0.455, 8.682, 21.757], [0.457, 5.959, 21.565], [7.445, 3.432, 21.757], [0.492, 3.822, 19.164], [0.455, 7.216, 23.148], [2.204, 9.8, 22.05], [3.957, 5.955, 21.568], [4.025, 8.874, 19.131], [2.982, 8.733, 14.622], [0.656, 3.034, 17.27], [7.448, 1.965, 23.148], [9.207, 8.362, 23.579], [6.683, 6.596, 14.966], [5.82, 7.708, 18.782], [2.211, 6.509, 16.022], [5.623, 2.303, 19.946], [8.067, 2.466, 13.547], [4.197, 2.724, 13.523], [9.201, 6.641, 16.757], [8.608, 7.264, 19.221], [0.599, 7.509, 19.449], [5.827, 3.704, 16.661], [2.13, 0.719, 15.775], [0.467, 8.087, 17.166], [7.449, 9.672, 14.173], [8.218, 1.309, 15.632], [5.557, 9.171, 15.476], [0.23, 9.904, 15.528], [10.305, 0.562, 17.503], [7.756, 10.233, 10.525], [1.212, 9.689, 13.094]]}, "notes_on_the_results": {"known_limit": "Where our DFT code holds a lanthanide's 4f shell in the core, it uses pslibrary's PAW files with an added f projector. That projector was set by agreement with VASP, so a repeat in VASP isn't wholly independent. "}, "run_times": ["melt and quench of 2 cells with the learned potential PET-MAD, 64 runs (161 atoms): 2,069 to 5,123 s each on 4 vCPUs (AMD EPYC, Intel Xeon).", "r²SCAN relaxation in our DFT code, 127 runs (161 atoms): 134 to 1,292 s each on 16 vCPUs (AMD EPYC, Intel Xeon).", "HSE06 single point in our DFT code, 4 runs (161 atoms): 418 to 782 s each on 16 vCPUs (AMD EPYC, Intel Xeon)."]}